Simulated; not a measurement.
{"formula": "RbK2CrCl6", "space_group": "P2_1/c", "property": "electric field gradients and quadrupole couplings", "method": {"name": "r²SCAN+U+rVV10 (U = 1 eV on Cr)", "program": "dft", "known_error": "In our tests on 74 crystals, none a known magnet or with a U, 83 quadrupole couplings lay typically 10% from the measured ones, but small ones can be far off, and in four salts with nearly degenerate d orbitals Fe's Mössbauer splittings were mostly 1.6 to 3 times too large."}, "notes": ["The gradients are for atoms at rest. Vzz is the tensor's principal value of largest size. A coupling is the size of eQVzz/h, for the isotope's tabulated quadrupole moment Q (Stone, IAEA, INDC(NDS)-0833, 2021). A site's number counts its element's sites in the structure's order.", "The gradients are those of the magnetic state, whose order, uneven filling of the orbitals or slight distortion can give a site a gradient or an asymmetry that the structure's symmetry forbids. Where it makes a site's atoms differ, the largest is given. An NQR line leaves out the hyperfine field of that order, which would split it.", "The remaining notes are on the crystal's structure and ground state.", "In our tests on five chlorides and bromides, the gap in r²SCAN with a U was up to 1.5 eV too narrow.", "r²SCAN+U+rVV10 can choose the wrong magnetic order, or give one to a crystal that really has none."], "caution": "Some of these results are doubtful; see the notes after them.", "structure": {"cell": {"a": 7.103, "b": 7.744, "c": 12.64, "beta": 125.96}, "sites": [["Rb", "2a", 0, 0, 0], ["K", "4e", 0.2793, 0.0802, 0.7471], ["Cr", "2d", 0.5, 0, 0.5], ["Cl", "4e", 0.1614, 0.0554, 0.2884], ["Cl", "4e", 0.2756, 0.6578, 0.0492], ["Cl", "4e", 0.4331, 0.2409, 0.0751]], "relaxed_in": "r²SCAN+U+rVV10 (U = 1 eV on Cr)", "starting_structure": "a calculated one from the Alexandria database"}, "values": {"sites": {"Rb": {"Vzz_1e21_V_per_m2": 2.02, "asymmetry": 0.76, "isotope": "87Rb", "quadrupole_coupling_size_MHz": 6.51, "highest_NQR_line_MHz": 3.55}, "K": {"Vzz_1e21_V_per_m2": 1.26, "asymmetry": 0.86, "isotope": "39K", "quadrupole_coupling_size_MHz": 1.84, "highest_NQR_line_MHz": 1.03}, "Cr": {"Vzz_1e21_V_per_m2": 0.81, "asymmetry": 0.42, "isotope": "53Cr", "quadrupole_coupling_size_MHz": 2.94, "highest_NQR_line_MHz": 1.51}, "Cl1": {"Vzz_1e21_V_per_m2": 11.8, "asymmetry": 0.12, "Vzz_axis": "towards a neighbouring Cr", "isotope": "35Cl", "quadrupole_coupling_size_MHz": 23.2, "highest_NQR_line_MHz": 11.6}, "Cl2": {"Vzz_1e21_V_per_m2": 11.4, "asymmetry": 0.09, "Vzz_axis": "towards a neighbouring Cr", "isotope": "35Cl", "quadrupole_coupling_size_MHz": 22.4, "highest_NQR_line_MHz": 11.2}, "Cl3": {"Vzz_1e21_V_per_m2": 12.1, "asymmetry": 0.15, "Vzz_axis": "towards a neighbouring Cr", "isotope": "35Cl", "quadrupole_coupling_size_MHz": 23.9, "highest_NQR_line_MHz": 12.0}}}, "ground_state": {"method": "r²SCAN+U+rVV10", "program": "dft", "energy_above_hull_meV_per_atom": 36, "magnetic_order": "ferromagnetic", "kind_of_order_is_decided_in_this_method": false}, "notes_on_the_results": {"notes": ["By Löwdin's projections, Cl1's p orbital along the axis of Vzz holds 1.74 electrons, and the two across it 1.94 each on average; Cl2's p orbital along the axis of Vzz holds 1.74 electrons, and the two across it 1.94 each on average; Cl3's p orbital along the axis of Vzz holds 1.74 electrons, and the two across it 1.94 each on average. These counts move charge from anions to cations, so they compare only between sites with like neighbours, and to about 0.03 electron. In our tests such counts followed large changes of a gradient, but not always those of about 10%.", "Where the asymmetry is near 1, Vzz's sign and axis say little.", "The remaining notes are on the crystal's structure and ground state.", "The magnetic order is undecided, since the lowest states are too close to rank with confidence. The spins lie 7.1 Å or more apart and hardly couple, so they would be paramagnetic at all but the lowest temperatures."]}, "run_times": {"this_property": ["r²SCAN+U+rVV10 single point with electric field gradients (20 atoms, 72 k-points, spin-polarised): 53 s on 16 vCPUs (Intel Xeon).", "r²SCAN+U+rVV10 single point (20 atoms, 72 k-points, spin-polarised): 69 s on 16 vCPUs (Intel Xeon).", "Together these used 33 vCPU-minutes."]}}